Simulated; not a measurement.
{"formula": "La4IrPtAg2", "space_group": "P2/m", "property": "Bader charges", "method": {"name": "r²SCAN, with Bader's analysis of the density", "program": "our DFT code", "known_error": "In our tests on over 100 crystals, our DFT code's and VASP's mean charges of an element differed by 0.01 e in the median, and by about 0.3 e at most, in perchlorates, where our DFT code's match a calculation with all the electrons."}, "notes": ["Sites are numbered by element in the order of the structure's list, and are given only where an element's atoms differ by 0.05 e or more.", "A Bader charge is not an oxidation state: in a salt it's usually smaller, and in an alloy it also counts how the atoms share the space.", "Our own script averages the atoms' charges, and gives any maximum of the density on a bond between two like atoms of a non-metal or metalloid to those atoms.", "Electrons between the atoms, as in an electride, count as an atom's unless the density has a maximum there.", "The values leave out spin–orbit coupling."], "structure": {"cell": {"a": 7.399, "b": 4.277, "c": 7.771, "beta": 108.49}, "sites": [["La", "2m", 0.2537, 0, 0.7844], ["La", "2n", 0.2312, 0.5, 0.2143], ["Ir", "1a", 0, 0, 0], ["Pt", "1e", 0.5, 0.5, 0], ["Ag", "1f", 0, 0.5, 0.5], ["Ag", "1g", 0.5, 0, 0.5]], "relaxed_in": "r²SCAN", "starting_structure": "a calculated one from the Alexandria database"}, "values": {"mean_charges_e": {"La": 1.45, "Ir": -1.92, "Pt": -1.76, "Ag": -1.05}, "charges_of_unlike_sites_e": {"Ag1": -1.09, "Ag2": -1.02}, "mean_basin_volumes_Å3": {"La": 24.0, "Ir": 33.2, "Pt": 33.7, "Ag": 35.2}}, "ground_state": {"method": "r²SCAN", "program": "our DFT code", "energy_above_hull_meV_per_atom": 63, "magnetic_order": "none"}, "run_times": {"this_property": ["Our DFT code, r²SCAN single point with Bader charges (8 atoms, 384 k-points): 17 s on 16 vCPUs (AMD EPYC)."]}}